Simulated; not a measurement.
{"formula": "ZrTi3Se6", "space_group": "R-3", "property": "orbital make-up of the electronic states", "method": {"name": "r²SCAN, with Löwdin's projections of the states", "program": "our DFT code", "known_error": "In our tests on 61 crystals, our DFT code and VASP agreed within 0.05 eV on a centre and 1 point on a share nine times in ten, but another choice of orbitals often changes a share by 10 to 60% of itself, and typically moves a centre by 0.1 eV, or by 0.3 for an early metal's d and 0.7 for a metal's p."}, "notes": ["Our DFT code projects the states on free atoms' orbitals, made orthogonal by Löwdin's method, and our own script averages over energy, so counts and shares are approximate.", "A shell's centre is the mean energy of the middle 80% of its filled states, over all its element's atoms, and its marks are the means around their 10% and 90% points. Its count includes its share of the bonds, so a formally empty shell has one too.", "Energies are from the Fermi level, and states are counted down to −17 eV. A shell may have gaps between its marks, so its centre is a mean and needn't be a level. Weight in a distant band can pull a mark far out, and the centre too.", "Densities of states are of both spins, and are converged to about 5%, except beside narrow peaks and in dips. Those at the Fermi level are averaged over about 0.1 eV, so beside a steep edge they take in its tail.", "The rest of the states lies in shells that aren't named, such as most elements' outer s, or in no orbital, as between the atoms. Most metals' empty p shells aren't projected on, so their neighbours' counts and shares take in part of that weight.", "These states are calculated without spin–orbit coupling, which would split Se 4p.", "The remaining notes are on the crystal's structure and ground state.", "Without a U, r²SCAN can turn an insulating sulfide or selenide with moments into a metal, as r²SCAN did GaV₄S₈ in our tests, though most such metals had no gap in HSE06 either.", "r²SCAN can give a metal moments that are too large, or that the real one lacks, and can choose the wrong order."], "caution": "The crystal's structure or ground state is in some doubt; see the notes after the results.", "values": {"filled_shells": {"Zr 4d": {"electrons_per_atom": 2.8, "centre_eV": null, "lower_mark_eV": null, "upper_mark_eV": -0.6}, "Ti 3d": {"electrons_per_atom": 2.8, "centre_eV": -2.64, "lower_mark_eV": -6.8, "upper_mark_eV": -0.3}, "Se 4p": {"electrons_per_atom": 4.6, "centre_eV": -3.89, "lower_mark_eV": -5.6, "upper_mark_eV": -2.3}}, "states_at_the_fermi_level_per_eV_per_atom": 0.43, "mean_states_per_eV_per_atom_in_ranges_from_the_fermi_level": {"−1.5 to 0 eV": 0.28, "−0.3 to 0 eV": 0.44, "0 to 0.3 eV": 0.62, "0 to 1.5 eV": 1.01}, "shares_at_the_fermi_level_percent": {"Ti 3d": 76, "Se 4p": 10, "Zr 4d": 10, "the rest": 4}, "states_at_the_fermi_level_per_eV_per_atom_of_its_element": {"Zr 4d": 0.44, "Ti 3d": 1.08, "Se 4p": 0.073}}, "structure": {"cell": {"a": 6.36, "c": 18.746}, "sites": [["Zr", "3a", 0, 0, 0], ["Ti", "3b", 0, 0, 0.5], ["Ti", "6c", 0, 0, 0.1637], ["Se", "18f", 0.0019, 0.3405, 0.9145]], "relaxed_in": "r²SCAN", "starting_structure": "a calculated one from the Open Quantum Materials Database"}, "ground_state": {"method": "r²SCAN", "program": "our DFT code", "energy_above_hull_meV_per_atom": 35, "magnetic_order": "antiferromagnetic", "kind_of_order_is_decided_in_this_method": false}, "notes_on_the_results": {"notes": ["Part of Zr 4d lies far down, among the s bands, which pull its lower mark down to −9.6 eV, and can pull its centre too, which comes out at −3.75 eV, so neither is given as a value.", "Within 1.5 eV of the Fermi level the density of states, per eV and atom and averaged over about 0.1 eV, is highest (1.48) at +0.85 eV. It stays above half of that from +0.28 to +1.33 eV. Within 1.5 eV of the Fermi level it is lowest (0.019) at −1.15 eV.", "The remaining notes are on the crystal's structure and ground state.", "The magnetic order is undecided, since the lowest states are too close to rank with confidence.", "In its magnetic order, a distortion shifts atoms by up to 0.04 Å, which is averaged out in the structure that is given."]}, "run_times": {"this_property": ["Our DFT code, r²SCAN single point with density of states (20 atoms, 144 k-points, 924-point k-mesh for the density of states, spin-polarised): 7.7 min on 16 vCPUs (AMD EPYC)."]}}